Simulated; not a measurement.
{"case": "Te in place of As at the interface of NiAl(001) on GaAs(001)", "method": "The results below are calculated by density functional theory, and not measured. Each follows the name of its functional. The learned potential PET-MAD relaxed 54 starting structures. From its lowest and displacements of the best, r²SCAN in our DFT code (PAW, 500 eV, Gaussian smearing of 0.1 eV) relaxed 12 to 0.02 eV/Å on a shifted 3×3 k-mesh, and gave the listed sites' values on 5×5. The slab has a dipole correction. Its two ends are held, at the distance that PET-MAD's relaxation or else the clean cell gave, unless r²SCAN's stress across it was over 0.3 GPa and so reset that. HSE06, also in our DFT code, ran on the whole cell at r²SCAN's structures. Its value is its difference from r²SCAN on 2×2, added to r²SCAN's. Taking that on 2×2 with another shift instead moves the energies and shifts that are given by up to 0.02 eV. For 3 of HSE06's sites our DFT code warned that a state with a gap or unpaired electrons might lie lower, which wasn't pursued. Band edges are the bulk crystal's in the same functional, placed in the cell by the potential at its atoms. For the lower density, only each region's lowest site, and any undistorted rival of a distorted one, were relaxed again by r²SCAN in a wider cell, with spin where they had it and values on 3×3. The meshes leave a change of under about 0.03 eV between the densities unresolved. A site has spin only where a moment is given. Nothing has spin–orbit coupling.", "check_against_measurements": "Too few measurements were found to check this method on compounds: r²SCAN missed 5 measured shifts of the barrier, all but one by hydrogen at an unknown density, by 0.06 eV (root mean square), against 0.14 eV for guessing no change. At contacts on Si and Ge the same method failed its checks of both segregation energies and shifts. No measurement tested a segregation or partition energy at a contact on a compound, which site is lowest, the barriers themselves, or any value in HSE06 or at the lower density.", "numerical_checks": "In 24 cases at contacts, r²SCAN single points in VASP came within 0.08 eV of our DFT code's for one segregation energy each and any shift, and a finer k-mesh moved those by up to 0.04 eV. A longer search found no lower site for that energy but for a form of Se in Si that only a dense sheet can take. A slab thinner by a fifth moved four dopants' energies at one contact by up to 0.07 eV from the semiconductor's interior and 0.13 eV from the metal's.", "limits": "This is one ordered interface at 0 K, with one dopant atom in each cell. It has no steps, dislocations, vacancies, clusters or second phases, which can dominate a real sample, and nothing tests whether so much of the dopant would dissolve.", "interface": "Calculated figures here are r²SCAN's, unless another method is named. NiAl (CsCl type, space group Pm-3m, with a = 2.86 Å before straining) is laid with its (001) face on GaAs(001), and its [1 0 0] direction along the semiconductor's [1 0 0]. The semiconductor has r²SCAN's own lattice, and the contact is strained to fit it, by −1.0% both along that direction and across it. This orientation was picked because it fits a small cell, and needn't be the one in which a real film grows. The GaAs ends in a plane of 4 As. The next plane has 8 Al, and the one over it 8 Ni. The bonds from the semiconductor to the contact, up to 1.2 times the sum of the covalent radii, are 8 As–Al of 2.51 Å. The slab has 29 Å of the semiconductor under 15 Å of the contact. The contact's far face is held on the strained crystal's sites, and is bare. The clean slab is calculated without spin, though r²SCAN would give that face moments of up to 0.1 μB an atom. Hydrogen closes 6 of the 8 bonds of the semiconductor's far face, and lone pairs fill the rest. The learned potential PET-MAD searched over where each crystal ends and how the two lie, and r²SCAN relaxed 3 of its lowest structures. The lowest of those was taken, with chemical potentials in the middle of their range. Short anneals with that potential then found no lower arrangement of the same atoms, and in r²SCAN another is only 0.10 eV higher. The search may have missed a lower structure, and kept only abrupt ones, so any mixing or further reaction of the two crystals is left out. The structure wasn't compared with a measured one.", "definitions": "The segregation energy is that of the cell with Te on the lowest site found at the interface, less that with it on the lowest found in one side's interior, both in place of As. It is negative where the dopant prefers the interface, which reaches from about 4.1 Å under the boundary to 3.2 Å over it. The boundary is the height at which GaAs, below, meets NiAl. The energies in sites count from that lowest site at the interface. Every cell is neutral and has one dopant, so in an interior too the dopants form a sheet. Its carriers can pass to the other side, 1 to 2 nm away, so that reference isn't a bulk crystal's at a set Fermi level. The shift is the doped cell's barrier for electrons less the clean cell's, from the electrostatic potential at the deep atoms of each side, so that it includes any band bending in the first 1 to 2 nm. The barrier for holes changes by as much the other way. A barrier lies between the Fermi level and a band edge of bulk GaAs, and is negative where the Fermi level is in that band. It wasn't tried in place of Ga, Al or Ni or as an interstitial, where it may lie lower.", "warnings": ["HSE06 had a coarse k-mesh here, on which other contacts' shifts were up to about 0.1 eV off.", "Inside GaAs the dopant trades some charge with NiAl, which lowers that reference by an amount that depends on its depth and density.", "Some of these results are doubtful; see the notes after them."], "dopant_density_in_1e14_per_cm2": 1.56, "segregation_energy_eV": {"from the interior of GaAs": {"r2SCAN": -1.16, "HSE06": -1.25}}, "electron_barrier_shift_eV": {"r2SCAN": -0.23, "HSE06": -0.26}, "lowest_site_at_the_interface": {"relaxed_in": "r2SCAN", "place": "the first atomic layer of GaAs", "sort": "in place of As", "height_over_the_boundary_A": -1.2, "neighbours": "2 Ga at 2.67 to 2.68 Å and 2 Al at 2.74 Å", "replaces_atom": 75}, "barriers_eV": {"r2SCAN": {"clean": {"for electrons": 0.47, "for holes": 0.49}, "doped": {"for electrons": 0.24, "for holes": 0.72}}, "HSE06": {"clean": {"for electrons": 0.73, "for holes": 0.62}, "doped": {"for electrons": 0.47, "for holes": 0.88}}}, "at_a_lower_density_in_r2SCAN": {"dopant_density_in_1e14_per_cm2": 0.78, "segregation_energy_eV": {"from the interior of GaAs": -0.9}, "electron_barrier_shift_eV": -0.12, "neighbours_at_the_interface": "2 Ga at 2.69 Å and 2 Al at 2.73 Å"}, "sites": [{"relaxed_in": "r2SCAN", "place": "the interior of GaAs", "sort": "in place of As", "height_over_the_boundary_A": -15.2, "neighbours": "4 Ga at 2.68 to 2.69 Å", "replaces_atom": 38, "counts_as_the_interface": false, "energy_eV": {"r2SCAN": 1.16, "HSE06": 1.25}, "raises_the_upper_ends_levels_against_the_lowers_by_eV": {"r2SCAN": 1.05}}, {"relaxed_in": "r2SCAN", "place": "the seventh atomic layer of GaAs", "sort": "in place of As", "height_over_the_boundary_A": -9.6, "neighbours": "4 Ga at 2.67 to 2.70 Å", "replaces_atom": 42, "counts_as_the_interface": false, "energy_eV": {"r2SCAN": 0.93}, "raises_the_upper_ends_levels_against_the_lowers_by_eV": {"r2SCAN": 1.02}}, {"relaxed_in": "r2SCAN", "place": "the third atomic layer of GaAs", "sort": "in place of As", "height_over_the_boundary_A": -3.9, "neighbours": "4 Ga at 2.65 to 2.72 Å", "replaces_atom": 73, "counts_as_the_interface": true, "energy_eV": {"r2SCAN": 0.41, "HSE06": 0.4}, "electron_barrier_shift_eV": {"r2SCAN": -0.63, "HSE06": -0.71}}, {"relaxed_in": "r2SCAN", "place": "the first atomic layer of GaAs", "sort": "in place of As", "height_over_the_boundary_A": -1.2, "neighbours": "2 Ga at 2.67 to 2.68 Å and 2 Al at 2.74 Å", "replaces_atom": 75, "counts_as_the_interface": true, "energy_eV": {"r2SCAN": 0.0, "HSE06": 0.0}, "electron_barrier_shift_eV": {"r2SCAN": -0.23, "HSE06": -0.26}}], "change_in_an_electrons_potential_energy": {"about": "In r²SCAN, with the dopant on that lowest site: the median over the other atoms in slices of 4 Å, against the deep atoms of GaAs.", "height_over_the_boundary_A": [-29, -26, -22, -18, -14, -10, -6, -3, 2, 6, 10, 14], "eV": [0.0, 0.0, 0.0, 0.0, 0.0, 0.0, -0.01, -0.01, 0.2, 0.23, 0.23, 0.23]}, "structures": {"about": "Cartesian positions in Å, both relaxed in r²SCAN. The doped one has the lowest site at the interface, and began from PET-MAD's relaxed structure. Atoms count from 1.", "cell": [[8.0141, 0.0, 0.0], [0.0, 8.0141, 0.0], [0.0, 0.0, 59.029]], "boundary_z": 36.98, "held_atoms": [1, 2, 8, 9, 15, 16, 22, 23, 29, 30, 31, 32, 33, 34, 128, 129, 135, 136, 142, 143, 149, 150, 156, 157, 163, 164, 170, 171, 177, 178], "clean": ["As 4.009 6.067 7.325", "Ga 6.186 2.020 8.930", "As 6.012 4.019 10.344", "Ga 0.002 7.994 11.763", "As 0.002 2.004 13.165", "Ga 2.015 6.012 14.598", "As 2.006 0.002 16.016", "As 4.009 1.868 7.710", "Ga 5.839 6.027 8.931", "As 6.013 0.012 10.344", "Ga 0.002 4.027 11.763", "As 0.002 6.011 13.195", "Ga 1.997 2.005 14.598", "As 2.006 4.009 16.016", "As 0.002 5.877 7.713", "Ga 1.832 2.020 8.930", "As 2.006 4.019 10.344", "Ga 4.009 0.020 11.764", "As 4.009 2.004 13.196", "Ga 6.004 6.012 14.598", "As 6.013 0.002 16.016", "As 0.002 2.060 7.324", "Ga 2.179 6.028 8.931", "As 2.005 0.013 10.344", "Ga 4.009 3.987 11.762", "As 4.009 6.010 13.165", "Ga 6.022 2.005 14.598", "As 6.013 4.009 16.016", "H 4.008 4.558 7.197", "H 4.010 0.504 7.068", "H 4.008 2.654 6.430", "H 0.002 6.663 6.432", "H 0.001 4.512 7.073", "H 0.002 0.553 7.190", "Ga 4.010 4.007 17.434", "As 4.010 6.013 18.850", "Ga 6.014 2.006 20.271", "As 6.013 4.009 21.689", "Ga 0.003 0.002 23.107", "As 0.003 2.006 24.525", "Ga 2.007 6.013 25.944", "As 2.007 0.002 27.362", "Ga 4.010 4.010 28.781", "Ga 4.010 0.004 17.434", "As 4.010 2.006 18.854", "Ga 6.012 6.013 20.271", "As 6.013 0.002 21.689", "Ga 0.003 4.010 23.107", "As 0.003 6.013 24.526", "Ga 2.006 2.006 25.944", "As 2.007 4.010 27.362", "Ga 4.010 0.003 28.781", "Ga 0.003 4.011 17.434", "As 0.003 6.013 18.854", "Ga 2.005 2.006 20.271", "As 2.006 4.009 21.689", "Ga 4.010 0.003 23.107", "As 4.010 2.006 24.526", "Ga 6.013 6.013 25.944", "As 6.014 0.002 27.362", "Ga 0.003 4.010 28.781", "Ga 0.003 -0.001 17.434", "As 0.003 2.005 18.850", "Ga 2.007 6.013 20.271", "As 2.006 0.002 21.689", "Ga 4.010 4.009 23.107", "As 4.010 6.013 24.525", "Ga 6.014 2.006 25.944", "As 6.014 4.010 27.362", "Ga 0.003 0.002 28.781", "As 4.010 6.013 30.199", "Ga 6.014 2.006 31.619", "As 6.014 4.010 33.037", "Ga 0.004 0.003 34.463", "As 0.003 2.006 35.909", "As 4.010 2.006 30.199", "Ga 6.014 6.013 31.619", "As 6.014 0.003 33.037", "Ga 0.004 4.010 34.463", "As 0.003 6.013 35.909", "As 0.003 6.013 30.199", "Ga 2.007 2.006 31.618", "As 2.007 4.010 33.037", "Ga 4.011 0.003 34.463", "As 4.011 2.006 35.908", "As 0.003 2.006 30.199", "Ga 2.007 6.013 31.619", "As 2.007 0.003 33.037", "Ga 4.011 4.010 34.463", "As 4.011 6.013 35.909", "Al 7.005 6.987 37.986", "Ni 5.018 7.039 39.406", "Al 7.022 7.010 40.881", "Ni 5.014 7.014 42.309", "Al 5.028 5.044 37.986", "Ni 3.008 4.992 39.406", "Al 5.011 5.021 40.880", "Ni 3.012 5.017 42.309", "Al 7.005 2.980 37.986", "Ni 5.018 3.032 39.406", "Al 7.022 3.003 40.881", "Ni 5.014 3.007 42.309", "Al 5.028 1.037 37.986", "Ni 3.008 0.985 39.406", "Al 5.011 1.014 40.880", "Ni 3.012 1.010 42.309", "Al 2.998 6.987 37.986", "Ni 1.011 7.039 39.406", "Al 3.015 7.010 40.881", "Ni 1.007 7.014 42.309", "Al 1.021 5.044 37.986", "Ni 7.015 4.992 39.406", "Al 1.004 5.021 40.880", "Ni 7.019 5.017 42.309", "Al 2.998 2.980 37.986", "Ni 1.011 3.032 39.406", "Al 3.015 3.003 40.881", "Ni 1.007 3.007 42.309", "Al 1.021 1.037 37.986", "Ni 7.015 0.985 39.406", "Al 1.004 1.014 40.880", "Ni 7.019 1.010 42.309", "Al 7.018 7.020 43.776", "Ni 5.014 7.016 45.250", "Al 7.018 7.018 46.696", "Ni 5.014 7.017 48.143", "Al 7.019 7.016 49.605", "Ni 5.015 7.017 51.077", "Al 7.018 7.017 52.529", "Al 5.015 5.011 43.776", "Ni 3.012 5.015 45.250", "Al 5.015 5.013 46.696", "Ni 3.012 5.014 48.143", "Al 5.014 5.015 49.605", "Ni 3.011 5.014 51.077", "Al 5.015 5.014 52.529", "Al 7.018 3.013 43.776", "Ni 5.014 3.009 45.250", "Al 7.018 3.011 46.696", "Ni 5.014 3.010 48.143", "Al 7.019 3.009 49.605", "Ni 5.015 3.010 51.077", "Al 7.018 3.010 52.529", "Al 5.015 1.004 43.776", "Ni 3.012 1.008 45.250", "Al 5.015 1.006 46.696", "Ni 3.012 1.007 48.143", "Al 5.014 1.008 49.605", "Ni 3.011 1.007 51.077", "Al 5.015 1.007 52.529", "Al 3.011 7.020 43.776", "Ni 1.007 7.016 45.250", "Al 3.011 7.018 46.696", "Ni 1.007 7.017 48.143", "Al 3.012 7.016 49.605", "Ni 1.008 7.017 51.077", "Al 3.011 7.017 52.529", "Al 1.008 5.011 43.776", "Ni 7.019 5.015 45.250", "Al 1.008 5.013 46.696", "Ni 7.019 5.014 48.143", "Al 1.007 5.015 49.605", "Ni 7.018 5.014 51.077", "Al 1.008 5.014 52.529", "Al 3.011 3.013 43.776", "Ni 1.007 3.009 45.250", "Al 3.011 3.011 46.696", "Ni 1.007 3.010 48.143", "Al 3.012 3.009 49.605", "Ni 1.008 3.010 51.077", "Al 3.011 3.010 52.529", "Al 1.008 1.004 43.776", "Ni 7.019 1.008 45.250", "Al 1.008 1.006 46.696", "Ni 7.019 1.007 48.143", "Al 1.007 1.008 49.605", "Ni 7.018 1.007 51.077", "Al 1.008 1.007 52.529"], "doped": ["As 4.009 6.067 7.192", "Ga 6.186 2.020 8.797", "As 6.012 4.019 10.211", "Ga 0.002 7.994 11.629", "As 0.002 2.003 13.032", "Ga 2.015 6.012 14.465", "As 2.006 0.001 15.883", "As 4.009 1.868 7.578", "Ga 5.839 6.027 8.798", "As 6.013 0.012 10.211", "Ga 0.002 4.027 11.630", "As 0.002 6.011 13.062", "Ga 1.997 2.005 14.465", "As 2.006 4.008 15.883", "As 0.002 5.877 7.580", "Ga 1.832 2.020 8.797", "As 2.006 4.019 10.211", "Ga 4.009 0.020 11.631", "As 4.009 2.004 13.063", "Ga 6.004 6.012 14.465", "As 6.013 0.001 15.883", "As 0.002 2.060 7.191", "Ga 2.179 6.028 8.798", "As 2.005 0.013 10.211", "Ga 4.009 3.986 11.629", "As 4.009 6.010 13.032", "Ga 6.022 2.005 14.465", "As 6.013 4.008 15.883", "H 4.008 4.558 7.064", "H 4.010 0.504 6.936", "H 4.008 2.654 6.297", "H 0.002 6.663 6.300", "H 0.001 4.512 6.940", "H 0.002 0.553 7.058", "Ga 4.010 4.005 17.300", "As 4.010 6.012 18.715", "Ga 6.014 2.005 20.138", "As 6.012 4.009 21.555", "Ga 0.003 -0.002 22.971", "As 0.003 2.004 24.383", "Ga 2.005 6.010 25.814", "As 1.998 0.006 27.226", "Ga 4.016 3.992 28.636", "Ga 4.009 0.004 17.301", "As 4.010 2.005 18.721", "Ga 6.011 6.012 20.136", "As 6.012 0.000 21.555", "Ga 0.002 4.011 22.971", "As 0.003 6.011 24.394", "Ga 2.001 2.005 25.805", "As 2.004 4.003 27.229", "Ga 4.003 0.015 28.636", "Ga 0.002 4.011 17.302", "As 0.003 6.012 18.721", "Ga 2.005 2.005 20.138", "As 2.007 4.009 21.555", "Ga 4.010 0.001 22.976", "As 4.010 2.005 24.393", "Ga 6.014 6.012 25.814", "As 6.015 0.005 27.230", "Ga 0.005 4.008 28.657", "Ga 0.002 -0.001 17.301", "As 0.003 2.005 18.718", "Ga 2.008 6.012 20.136", "As 2.008 0.000 21.555", "Ga 4.010 4.008 22.976", "As 4.010 6.012 24.396", "Ga 6.019 2.003 25.805", "As 6.022 4.003 27.226", "Ga 0.001 0.000 28.657", "As 4.009 6.010 30.020", "Ga 6.017 1.998 31.504", "As 5.931 4.028 32.890", "Ga 0.063 -0.206 34.219", "Te -0.005 2.002 35.727", "As 4.010 2.003 30.078", "Ga 5.981 6.020 31.462", "As 6.006 -0.018 32.918", "Ga -0.056 4.208 34.223", "As 0.000 6.011 35.873", "As 0.002 6.011 30.077", "Ga 2.003 2.013 31.504", "As 2.014 4.027 32.918", "Ga 4.039 -0.010 34.432", "As 4.005 2.004 35.868", "As 0.002 2.004 30.080", "Ga 2.037 6.003 31.462", "As 2.092 -0.018 32.889", "Ga 3.983 4.015 34.430", "As 4.007 6.010 35.878", "Al 7.003 7.008 37.982", "Ni 5.012 7.040 39.393", "Al 7.017 7.021 40.888", "Ni 5.010 7.015 42.315", "Al 5.029 5.046 37.978", "Ni 3.013 4.989 39.395", "Al 5.011 5.024 40.882", "Ni 3.015 5.015 42.315", "Al 7.013 3.021 38.072", "Ni 5.006 3.037 39.400", "Al 7.019 3.016 40.894", "Ni 5.011 3.011 42.316", "Al 5.026 1.044 37.981", "Ni 3.019 0.978 39.401", "Al 5.010 1.014 40.886", "Ni 3.014 1.005 42.316", "Al 2.996 6.984 37.980", "Ni 1.009 6.997 39.406", "Al 3.014 7.006 40.882", "Ni 1.008 7.005 42.315", "Al 1.022 5.022 37.981", "Ni 7.016 5.034 39.407", "Al 1.008 5.009 40.887", "Ni 7.018 5.025 42.316", "Al 2.999 2.972 37.983", "Ni 1.022 3.012 39.408", "Al 3.015 3.001 40.886", "Ni 1.008 3.001 42.312", "Al 1.012 0.996 38.068", "Ni 7.003 1.003 39.408", "Al 1.006 1.001 40.893", "Ni 7.018 1.015 42.313", "Al 7.017 7.022 43.781", "Ni 5.014 7.016 45.255", "Al 7.018 7.018 46.699", "Ni 5.014 7.017 48.144", "Al 7.019 7.016 49.606", "Ni 5.015 7.017 51.077", "Al 7.018 7.017 52.529", "Al 5.016 5.012 43.782", "Ni 3.012 5.014 45.254", "Al 5.014 5.014 46.699", "Ni 3.012 5.013 48.144", "Al 5.014 5.015 49.606", "Ni 3.011 5.014 51.077", "Al 5.015 5.014 52.529", "Al 7.018 3.015 43.781", "Ni 5.014 3.009 45.255", "Al 7.018 3.010 46.699", "Ni 5.014 3.011 48.143", "Al 7.019 3.009 49.606", "Ni 5.015 3.010 51.077", "Al 7.018 3.010 52.529", "Al 5.016 1.005 43.781", "Ni 3.012 1.007 45.255", "Al 5.015 1.006 46.699", "Ni 3.012 1.006 48.143", "Al 5.014 1.008 49.606", "Ni 3.011 1.007 51.077", "Al 5.015 1.007 52.529", "Al 3.009 7.018 43.782", "Ni 1.006 7.015 45.256", "Al 3.011 7.017 46.699", "Ni 1.007 7.017 48.143", "Al 3.012 7.016 49.606", "Ni 1.008 7.017 51.077", "Al 3.011 7.017 52.529", "Al 1.008 5.008 43.781", "Ni 7.019 5.016 45.256", "Al 1.008 5.013 46.699", "Ni 7.018 5.014 48.143", "Al 1.007 5.014 49.606", "Ni 7.018 5.014 51.077", "Al 1.008 5.014 52.529", "Al 3.009 3.011 43.781", "Ni 1.007 3.008 45.255", "Al 3.011 3.010 46.699", "Ni 1.008 3.010 48.143", "Al 3.012 3.009 49.606", "Ni 1.008 3.010 51.077", "Al 3.011 3.010 52.529", "Al 1.008 1.002 43.781", "Ni 7.019 1.009 45.255", "Al 1.008 1.006 46.699", "Ni 7.018 1.006 48.143", "Al 1.007 1.008 49.606", "Ni 7.018 1.007 51.077", "Al 1.008 1.007 52.529"]}, "notes_on_the_results": {"warnings": ["On some of the other sites r²SCAN's Fermi level reaches a band edge, which limits their shifts.", "In r²SCAN a site about halfway to the interior of GaAs differs from the like site there by −0.23 eV, so that reference depends on its depth or its neighbours.", "In r²SCAN the segregation energy from GaAs changes by +0.26 eV at the lower density, so the main value isn't a lone dopant's."]}, "run_times": ["r²SCAN relaxation in our DFT code, 14 runs (178 atoms): 450 to 1,204 s each on 16 vCPUs (AMD EPYC).", "search of the dopant's sites with the learned potential PET-MAD (178 atoms): 144 s on 16 vCPUs (AMD EPYC).", "r²SCAN single point in our DFT code, 11 runs (178 to 356 atoms): 320 to 1,523 s each on 32 vCPUs (AMD EPYC).", "HSE06 single point in our DFT code, 6 runs (178 atoms): 238 to 300 s each on 32 vCPUs (AMD EPYC).", "r²SCAN single point in our DFT code, 8 runs (178 atoms): 132 to 245 s each on 16 vCPUs (AMD EPYC).", "run in our DFT code that needed a larger machine, 2 runs (178 atoms): 968 to 1,141 s each on 32 vCPUs (AMD EPYC).", "HSE06 single point in our DFT code, 2 runs (178 atoms): 1,013 to 1,043 s each on 60 vCPUs (AMD EPYC, Intel Xeon).", "r²SCAN relaxation in our DFT code, 3 runs (356 atoms): 644 to 1,238 s each on 32 vCPUs (AMD EPYC).", "r²SCAN band edges of a bulk crystal in our DFT code, 2 runs (2 atoms): 5 to 7 s each on 16 vCPUs (AMD EPYC).", "HSE06 band edges of a bulk crystal in our DFT code (2 atoms): 8 s on 16 vCPUs (AMD EPYC)."]}